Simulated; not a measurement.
{"formula": "Ta2Ni9Zn", "space_group": "P4/mmm", "property": "Bader charges", "method": {"name": "r²SCAN, with Bader's analysis of the density", "program": "our DFT code", "known_error": "In our tests on over 100 crystals, our DFT code's and VASP's mean charges of an element differed by 0.01 e in the median, and by about 0.3 e at most, in perchlorates, where our DFT code's match a calculation with all the electrons."}, "notes": ["Sites are numbered by element in the order of the structure's list, and are given only where an element's atoms differ by 0.05 e or more.", "A Bader charge is not an oxidation state: in a salt it's usually smaller, and in an alloy it also counts how the atoms share the space.", "Our own script averages the atoms' charges, and gives any maximum of the density on a bond between two like atoms of a non-metal or metalloid to those atoms.", "Electrons between the atoms, as in an electride, count as an atom's unless the density has a maximum there.", "The values leave out spin–orbit coupling."], "values": {"mean_charges_e": {"Ta": 1.36, "Ni": -0.34, "Zn": 0.31}, "charges_of_unlike_sites_e": {"Ni1": -0.13, "Ni2": -0.42, "Ni3": -0.43, "Ni4": -0.3}, "mean_basin_volumes_Å3": {"Ta": 12.3, "Ni": 11.6, "Zn": 10.8}}, "structure": {"cell": {"a": 3.616, "c": 10.697}, "sites": [["Ta", "2g", 0, 0, 0.3247], ["Ni", "1c", 0.5, 0.5, 0], ["Ni", "2e", 0, 0.5, 0.5], ["Ni", "2h", 0.5, 0.5, 0.3331], ["Ni", "4i", 0, 0.5, 0.1635], ["Zn", "1a", 0, 0, 0]], "relaxed_in": "r²SCAN", "starting_structure": "a calculated one from the Alexandria database"}, "ground_state": {"method": "r²SCAN", "program": "our DFT code", "energy_above_hull_meV_per_atom": 8, "magnetic_order": "none"}, "run_times": {"this_property": ["Our DFT code, r²SCAN single point with Bader charges (12 atoms, 588 k-points): 50 s on 4 vCPUs (AMD EPYC)."]}}